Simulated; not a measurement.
{"fragment": "PO", "formula": "PO", "face": "Pt(111)", "about": "Part of a network of reactions for the thermal atomic layer deposition of Pt on itself. The slab was cut from the crystal at rev-vdW-DF2's lattice (a = 3.954 Å), and is 6.8 Å thick, with its lowest 50% of atoms held. In rev-vdW-DF2's tests of this slab with Cl, CO and an adatom, a finer k-mesh than the energies' moved an energy of adsorption by up to 0.02 eV (1.5%), a wider cell (where the site was the same) by 0.03 eV (1.7%), and more held layers by 0.04 eV (2.7%), where the percentages are of those energies' mean size.", "method": "Plane-wave PAW DFT. rev-vdW-DF2 made the structures and vibrations, from starts that learned potentials proposed, and r²SCAN+rVV10, optB88-vdW and RPBE are single points on those structures. optB88-vdW is close kin to rev-vdW-DF2, so their agreement shows little, and RPBE has no dispersion, so it binds large fragments too weakly. A star marks what is adsorbed. Each fragment is alone in its cell on a clean face, where a film that grows is crowded and rough. Energies are electronic, with no zero-point energy unless they say so. The slab is Pt76, with its lowest 38 atoms held, in a cell of 1.29 nm² by 22.5 Å, with a dipole correction. Its k-mesh is 2×2 shifted for structures and 3×3 shifted for energies, which are extrapolated from a Gaussian smearing of 0.2 eV. Each energy had a search for lower electronic states. rev-vdW-DF2's also tested for a magnet, and the other methods have spin only where it found one. Free molecules and solids were relaxed in rev-vdW-DF2 too, in cells and meshes of their own, and each method has one cutoff for them and the slab. Atoms count as bonded within 1.22 times the sum of their covalent radii plus 0.1 Å, and hollows of different stacking aren't told apart. Wavenumbers are with the slab held still, so by the reduced mass the stretch of a bond to one of its atoms is too low, by up to about half where that atom is much the lighter.", "search": "The learned potential PET-MAD relaxed 40 starts, which were made by docking it at random sites. It then tried 16 changes to the lowest. Another learned potential relaxed 48 more starts. DFT relaxed 2 of the proposed structures.", "known_errors": ["Against 9 binding energies of H, O and small molecules on Ru, Rh and Ir, derived from measurements, the mean absolute error was 0.33 eV (29% of the mean size) in rev-vdW-DF2, 0.49 (43%) in r²SCAN+rVV10, 0.33 (29%) in optB88-vdW and 0.29 (25%) in RPBE. In rev-vdW-DF2, all of them were too strong. RPBE's error is mostly that of NH₃ and two alkanes, which it binds too weakly or not at all. In rev-vdW-DF2, 7 differences between them of over 0.2 eV (0.61 on average) were 25% off, and 100% had the right sign. So rev-vdW-DF2 missed our pass mark (0.2 eV and 25%, with differences under 50% off and 85% right in sign). Trends between faces are barely tested. No measured case had a halogen, a precursor or a large ligand, or was on Mo or a compound.", "No measured case had B, Si, P, a bare cluster or a C–C scission, and the error in an energy of formation grows with each atom.", "A random 75 early fragments were searched again, about three times as hard and from another seed. In rev-vdW-DF2 that found a state over 0.1 eV lower (3% of a mean formation energy) in 6 of them, by at most 0.8 eV. The larger ones among them had had about 50 to 65 starts on PET-MAD, where later ones have 112."], "formation_energy_eV": {"reaction": "H2O(g) + PH3(g) → PO* + 2.5 H2(g)", "rev-vdW-DF2": -2.3, "r²SCAN+rVV10": -2.58, "optB88-vdW": -2.28, "RPBE": -1.71, "range": "0.87 eV, 39% of their mean size (0.30 eV without RPBE)", "signs": "agree"}, "in_rev-vdW-DF2": {"bonded": "P to 3 Pt", "bonds_to_the_slab_Å": {"P2–Pt(s)": [2.26, 2.26, 2.26]}, "own_bonds_Å": {"O1–P2": 1.48}, "bader_charge_e": 0.33, "bader_charges_e": {"O1": -1.26, "P2": 1.59}, "work_function_eV": {"clean": 5.95, "with_it": 6.37}, "d_band_centre_of_the_bonded_atoms_when_clean_eV": -2.18, "largest_move_of_a_slab_atom_Å": 0.16, "wavenumbers_cm-1": "137 138 279 279 300 1217", "poses_and_their_eV_above_it_on_the_structures_mesh": [["P to 3 Pt", 0.0], ["P to 3 Pt", 0.04]], "structure_Å": "O1 0.00 0.00 3.09; P2 0.00 0.01 1.61; Pt(s) -0.68 -1.57 0.13; Pt(s) -1.02 1.38 0.12; Pt(s) 1.70 0.20 0.12"}, "run_times": ["a search for a fragment's poses with the learned potential PET-MAD (78 atoms): 280 s on 16 vCPUs (AMD EPYC).", "relaxations with a learned potential, and not DFT (78 atoms): 8 s on one shared H100.", "rev-vdW-DF2 relaxation of a slab, 3 runs (76 to 78 atoms): 85 to 106 s each on 16 vCPUs (AMD EPYC, Intel Xeon).", "rev-vdW-DF2 single point on a slab, with a search for lower electronic states, 3 runs (76 to 78 atoms): 46 to 634 s each on 16 vCPUs (AMD EPYC, Intel Xeon).", "r²SCAN+rVV10 single point on a slab, with a search for lower electronic states, 2 runs (76 to 78 atoms): 208 to 425 s each on 16 vCPUs (AMD EPYC, Intel Xeon).", "optB88-vdW single point on a slab, with a search for lower electronic states, 2 runs (76 to 78 atoms): 70 to 71 s each on 16 vCPUs (AMD EPYC).", "RPBE single point on a slab, with a search for lower electronic states, 2 runs (76 to 78 atoms): 78 to 80 s each on 16 vCPUs (AMD EPYC, Intel Xeon).", "rev-vdW-DF2 force constants of an adsorbate by finite differences in the DFT code (78 atoms): 295 s on 16 vCPUs (AMD EPYC)."]}